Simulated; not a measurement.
{"formula": "NaGaO2", "space_group": "Pna2_1", "property": "point defect", "of": {"defect": "Mn on Ga's site"}, "method": {"name": "r²SCAN supercell at one k-point, searched from several starting structures in PBEsol, relaxed in VASP, given its energies by single points in our DFT code, corrected for its size, and set against HSE06's band edges", "program": "VASP 6.6.1 for the supercells' structures, with our DFT code for their energies, our DFT code for the band edges and the permittivity, and pydefect 0.10.1 for the correction", "known_error": "Twenty-nine levels of Ti to Cu, nearly all in tetrahedral semiconductors, were 0.2 eV from measured ones on average, but both in gaps of over 3.5 eV were 0.8 too high; formation energies were 0.5 eV off for Schottky and Frenkel pairs, nearly all in halides, and a like calculation of neutral oxygen vacancies was 0.8 eV off. All those tests but the oxygen vacancies' had VASP's energies for the supercells, and not our DFT code's. The cells weren't relaxed again in our DFT code, which would usually change the energies only slightly. A capture's relaxation and emission peak are more sensitive to that."}, "notes": ["Charges from +4 to −2 were calculated, in a supercell of 64 atoms whose images lie 10.5 Å apart. There, at one mean-value k-point, away from Γ, VASP relaxed 39 defect structures with PBEsol, and then, with r²SCAN, the best at each charge that the defect held. A relaxation stops, often at its first step in the second functional, once it is predicted to gain under 4 meV more in the first or 8 meV in the second, and that gain is counted. One that runs out of steps may have up to 50 meV left. The size correction (after Kumagai and Oba) uses a static permittivity of 5.3 to 6.8 by axis.", "Where Mn has a partly filled d or f shell, its levels are less sure, since r²SCAN misplaces such a shell.", "The remaining notes are on the crystal's structure and ground state.", "The gap in r²SCAN is typically 20 to 30% too narrow, by our tests."], "caution": "Some of these results are doubtful; see the notes after them.", "structure": {"cell": {"a": 5.516, "b": 7.189, "c": 5.284}, "sites": [["Na", "4a", 0.0673, 0.1225, 0], ["Ga", "4a", 0.0639, 0.6262, 0.0159], ["O", "4a", 0.0398, 0.5888, 0.3617], ["O", "4a", 0.1124, 0.1632, 0.4353]], "relaxed_in": "r²SCAN", "starting_structure": "a measured one from the Crystallography Open Database"}, "values": {"host_band_gap_eV": 4.66, "stable_charges": [2, 1, 0, -1], "transition_levels": [{"charges": "+2/+1", "above_valence_band_eV": 1.27, "below_conduction_band_eV": 3.38}, {"charges": "+1/0", "above_valence_band_eV": 2.42, "below_conduction_band_eV": 2.23}, {"charges": "0/-1", "above_valence_band_eV": 3.93, "below_conduction_band_eV": 0.72}], "formation_energy_with_fermi_level_at_valence_band_top_eV": {"+2": -2.45, "+1": -1.18, "0": 1.25, "-1": 5.18}, "formation_energy_with_fermi_level_in_mid_gap_eV": 1.15, "growth_for_these_energies": {"favours_the_defect": "most", "chemical_potentials_from_elements_at_0_K_eV": {"Mn": -0.27, "Ga": -0.21}, "in_equilibrium_with": ["solid NaMnO₂ from the Materials Project"]}, "unpaired_electrons": {"+2": 2, "+1": 3, "0": 4, "-1": 5}, "capture_of_a_carrier": {"charge_before": 0, "captures": "hole", "zero_phonon_line_eV": 2.42, "relaxation_energy_eV": 1.15, "mean_phonon_energy_meV": 67, "huang_rhys_factor": 17.1, "classical_barrier_to_nonradiative_capture_eV": 0.35, "emission_peak_if_radiative_eV": 1.27, "emission_width_at_300_K_eV": 0.7}}, "ground_state": {"method": "r²SCAN", "program": "our DFT code", "energy_above_hull_meV_per_atom": 0, "magnetic_order": "none"}, "notes_on_the_results": {"notes": ["Aligned by the mean electrostatic potential, HSE06's valence-band top lies 0.76 eV below r²SCAN's, and its conduction-band bottom 0.34 eV above r²SCAN's, whose gap is 3.56 eV with the supercell's settings. Unless it is said below, a deep level stays put while those edges move, so its depth changes by that edge's shift.", "The formation energies and levels are from single points in our DFT code with r²SCAN, at the same k-point, on the structures that VASP relaxed: the perfect cell's and the defect's at charges of +4, +2, +1, 0 and −1. The elements' energies are our DFT code's too, as the chemical potentials are. The structures, the spins, the orbitals that decide which states count and the relaxation that follows a capture are VASP's. So are r²SCAN's own gap and band edges above, and the energy by which the perfect crystal traps a carrier, which therefore compares only roughly with the energies here. Any other structure's energy is VASP's, plus the two codes' difference at the nearest of those charges.", "At a charge of +2, with two unpaired electrons and 90% of the atoms' spin on one Mn, it has 4 O at 1.71 Å, where Ga had 4 O at 1.85 Å. At a charge of +1, with three unpaired electrons and 93% of the atoms' spin on one Mn, it has 4 O at 1.79 Å, where Ga had 4 O at 1.85 Å. At a charge of 0, with four unpaired electrons and 94% of the atoms' spin on one Mn, it has 4 O at 1.87 to 1.90 Å, where Ga had 4 O at 1.85 Å. At a charge of −1, with five unpaired electrons and 94% of the atoms' spin on one Mn, it has 4 O at 1.99 to 2.02 Å, where Ga had 4 O at 1.85 Å.", "At a charge of 0 the defect can capture a hole from the valence-band top, which frees 2.42 eV. The atoms then move, by 2.5 amu^½ Å in mass-weighted distance, and give 1.15 eV to phonons, so the emission peaks at 1.27 eV. Of that relaxation, 0.36 eV is the correction for the cell's size, mostly for the ions' polarisation beyond it. The motion and its forces are only those within the cell. By the forces that set off that motion, the phonons' mean energy is 67 meV, and so the Huang–Rhys factor is 17. That makes the band 0.65 eV wide at half its height in the cold, and 0.70 eV at 300 K. The two states' parabolas cross 0.35 eV up, which is the classical barrier to capture without light. Any error in HSE06's gap passes into these energies. Stiff modes rule the phonons' mean energy, so the Huang–Rhys factor is a lower bound. This isn't the light of a transition within Mn's own d or f shells, which wasn't calculated. The hole is taken from its band's edge, though by this method it first traps itself in this crystal, by 0.68 eV, which would lower the zero-phonon line by as much. In our tests in GaN, this method's emission peaks were 0.15 to 0.9 eV too low.", "With the Fermi level at the valence-band top, the formation energy is −0.13 eV at a charge of +4. By these runs that charge is never stable, and in a larger cell the defect may not keep it.", "O₂ is taken as no richer than at 1000 K and 1 bar, and all else is at 0 K. With the Fermi level less than 1.22 eV above the valence-band top its energy is below zero, so it would form until it had pushed the Fermi level back.", "Only the nearest neighbours are listed, so longer bonds may be left out. HSE06 often makes so wide a gap too narrow, by a few tenths of an eV or, in the widest, by over 2 eV, so levels may lie further from one edge or both than is given, and one just inside the true gap may be missed. The edges' error also passes into the formation energies of charged states, and of those with a shallow or localised carrier."]}, "run_times": {"this_property": ["Our DFT code, r²SCAN single point, 7 runs: from 7 s (16 atoms, 48 k-points) to 72 s (64 atoms, 1 k-point, spin-polarised, charged cell) on 4 vCPUs, summing to 5.9 min.", "Our DFT code, HSE06 single point with band energies (16 atoms, 36 k-points, bands at 1 k-point): 28 s on 16 vCPUs (Intel Xeon).", "Our DFT code, r²SCAN single point with band energies (16 atoms, 96 k-points, bands at 4 k-points): 17 s on 4 vCPUs (Intel Xeon 6975P-C).", "Our DFT code, r²SCAN DFPT Γ-point phonons, permittivity and Born charges with their ground state (16 atoms, 48 k-points, further k-points of its own for the field's response): 1.7 min on 4 vCPUs (Intel Xeon 6975P-C).", "pydefect, finite-size charge corrections, 43 runs: 2 to 4 s each on 4 vCPUs, summing to 1.8 min.", "Its runs, timed or not, include those on the perfect crystal, and any on an element, but not those behind its hull of competing phases."]}}